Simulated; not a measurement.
{"defect": "interstitial H", "place": "7.1 Å from the electrode's outer plane at interface 1, in the amorphous SiO₂", "stack": "amorphous SiO₂ between Mo(110) electrodes with 1.8 more O per nm²", "series": ["Interstitial H, in a stack of amorphous SiO₂ between Mo(110) electrodes with 1.8 more O per nm², by its depth", "Interstitials in the middle of the oxide, in a stack of amorphous SiO₂ between Mo(110) electrodes with 1.8 more O per nm², by the element", "Interstitial H in the middle of the oxide, for amorphous SiO₂ between electrodes, by the electrode"], "model": "The clean cell has 210 atoms and an area of 112 Å², with sides of 10.3 and 10.9 Å. It repeats the electrode and the oxide with no vacuum, so it's a shorted capacitor with two interfaces, whose outer planes of metal are 19.5 Å apart. The electrode is 5 atomic planes of bcc Mo(110). It has r²SCAN's lattice. The oxide has 2 O atoms beyond its formula for each interface. The learned potential PET-MAD melted the oxide and cooled it over 19 ps to its bulk's density, with springs that kept the electrode whole, the silica fully bonded and the layers from mixing. r²SCAN took the lowest of 2 such stacks, tried 14 local disturbances on it (none of the last round lowered it by over 0.06 eV), and relaxed its atoms and period. It is one model, and a real interface has many structures. A barrier comes from a straight line through the oxide's inner potentials, extended towards the metal, though in a glass they can bend. ", "method": "Plane-wave PAW DFT, with waves that fade out about a cutoff of 510 eV and end at 561, a shifted 2×2×1 k-mesh and 0.2 eV of Gaussian smearing, extrapolated to none. The meta-GGA r²SCAN and the screened hybrid HSE06 each relaxed all the atoms, and the meta-GGA LAK is a single point on r²SCAN's structures. Each functional's last run had a search for lower electronic states, and a free spin unless a note says otherwise. A hybrid gives the oxide the widest gap of these, and is the least suited to the metal. The learned potential PET-MAD relaxed 52 starts at this site. r²SCAN relaxed 8 of the resulting forms, and then the lowest with its ions moved as for a higher and a lower charge. HSE06 began from r²SCAN's lowest, from any near rival of another charge, and with those moves if a level lay near the Fermi level. Before r²SCAN's lowest form was chosen, another learned potential relaxed 64 distortions of the best so far, and r²SCAN relaxed 3 of the new forms that it gave. The lattice is the clean stack's. Every formation energy includes r²SCAN's step to a 4×4×1 mesh, which is −0.03 eV. The oxide's band edges are its bulk's in the same functional, lined up by the potential at its inner atoms. A glass's lie in the tails of its bands. The cell is neutral, so any charge on the defect comes from the electrodes, whose Fermi level sets it. Every value is for this cell's 8.9 × 10¹³ defects per cm², with no correction to a lone defect. Inside the oxide that density favours smaller charges, lowers a positive defect's levels and raises a negative one's. No value has vibrations or temperature.", "known_errors": "Against 10 measured barriers for electrons, in stacks with stoichiometric interfaces, HSE06 was 1.34 eV off on average (42% of their size), mostly too low. That failed our check, as it did no better between like cases than predicting no change. Against 8 measured barriers for electrons, in stacks with oxidised interfaces, HSE06 was 0.80 eV off on average (25% of their size), mostly too low. That failed our check, as it did no better between like cases than predicting no change. A defect's shift of the barrier had the measured sign in 9 of 9 cases in HSE06, as a median over sites, though 7 of those medians were under 0.1 eV. No formation energy or size of a shift was checked. Where this model's barriers differ from a real gate's, a defect inside the oxide can take another charge there, and its energy differs by about its charge times that. In r²SCAN, doubling the cell's area (at one k-point) lowered the formation energies of charged defects inside the oxide by 0.07 to 0.21 eV in HfO₂ (four cases, averaging 3.5% of their mean size) and by 0.4 to 0.5 eV in SiO₂ (three, 23%). It moved two in amorphous Al₂O₃ by −0.1 and +0.7 eV, the second of which had rebuilt the small cell's glass, and two at an interface by up to 0.06 eV. A harder search, from other random starts, agreed within 0.02 eV in 22 of 23 sampled cases, and lowered one O vacancy in a glass by 1.4 eV (23%). Both used only PET-MAD. Further starts from another learned potential lowered 5 of 50 cases by over 0.1 eV, by a median of 0.4 eV (19%) and up to 4.8, and the method says whether this case had those. No search annealed, so a lower form can still be missed, above all in a glass.", "notes": ["In r²SCAN the bonding also changed over 5 Å from the defect (Mo7–O154 and Mo11–O122), which is particular to this model, and the bands' shifts include that dipole.", "In HSE06 charge +1 is only 0.05 eV higher, and may well be the lower for a lone defect.", "In r²SCAN charge +1 is only 0.15 eV higher, and may well be the lower for a lone defect.", "Only places within 3 to 4 Å of one void were tried, and in a glass a search from 1 Å away has ended half an eV apart."], "conventions": "A formation energy exchanges atoms with H₂ molecules. Edges and peaks count from the Fermi level, and the near atoms' places from the defect, with z rising through the oxide from interface 1 to 2. The barrier runs from the Fermi level to the oxide's conduction edge, and HSE06's is for its own relaxed stack. The bands' shift fades towards a far electrode because the two are shorted. A peak is one in the density of Kohn–Sham states on the oxide's atoms near the defect, between −5 and +2.8 eV, and isn't a charge transition level. An orbital of both spins that lay wholly on those atoms would count as two states. The defect's charge state counts from the clean site, and is inferred from the count of electrons, the spin and the electrode's gain of Bader electrons, where those agree. Other charge states are given if they were found within 0.7 eV in r²SCAN, or 0.35 in HSE06. The electrode's gain is a tenth to four fifths of the charge, since the oxide's polarisation offsets part of it, and its outer layer can take part.", "formation_energy_eV": {"HSE06": 1.09, "LAK": 0.82, "r²SCAN": 1.01}, "inferred_charge_state": {"HSE06": "0", "LAK": "0", "r²SCAN": "0"}, "other_charge_states_found_eV_higher": {"HSE06": {"+1": 0.05}, "LAK": {"+1": 0.27}, "r²SCAN": {"+1": 0.15}}, "electron_barrier_of_the_clean_interface_eV": {"HSE06": 2.97, "LAK": 2.46, "r²SCAN": 2.7}, "agreement_of_the_functionals": {"formation_energy": "the same sign in all, with a spread of 0.27 eV, or 28% of its mean size"}, "relaxed_structure": {"HSE06": {"bonds_angstrom": {"H211": {"O155": 0.97}}, "broken_bonds_angstrom": {"Si81–O155": 3.79}, "largest_move_of_a_host_atom_angstrom": {"within 5 Å": 1.66, "beyond": 0.16}, "near_atoms_angstrom": {"H211": [0.0, 0.0, 0.0], "O155": [0.82, -0.24, 0.46], "O192": [-1.32, 0.88, -0.86], "Si131": [0.9, -1.56, 1.36], "Si144": [-0.59, 1.95, -1.87], "O118": [0.65, 1.19, -2.56], "O113": [-0.28, -1.69, 2.46], "O129": [0.63, -2.92, 0.5], "Si184": [-2.89, 0.88, -0.36], "O181": [-3.33, -0.62, 0.05], "O120": [-0.19, 3.28, -1.04], "O103": [2.38, -1.46, 2.05], "O101": [-1.96, -2.92, -0.21], "O166": [-0.97, 0.57, 3.42], "O136": [-3.0, 1.83, 0.92], "Si81": [-1.34, -1.03, 3.47], "Si116": [-0.73, -3.81, 0.36]}}, "r²SCAN": {"bonds_angstrom": {"H211": {"O155": 0.97}}, "new_bonds_between_host_atoms_angstrom": {"Mo7–O154": 2.27, "Mo11–O122": 2.54}, "broken_bonds_angstrom": {"Si81–O155": 3.76}, "largest_move_of_a_host_atom_angstrom": {"within 5 Å": 1.62, "beyond": 0.58}}}, "other_minima_without_the_electronic_search": {"HSE06": [{"eV_higher": 0.05, "bonded_to": "one O"}], "r²SCAN": [{"eV_higher": 0.15, "bonded_to": "one O"}, {"eV_higher": 0.2, "bonded_to": "one O"}, {"eV_higher": 0.25, "bonded_to": "one O"}, {"eV_higher": 0.85, "bonded_to": "one O"}, {"eV_higher": 0.9, "bonded_to": "one O"}, {"eV_higher": 1.16, "bonded_to": "nothing", "spin_in_the_oxide_muB": 1.0}, {"eV_higher": 1.23, "bonded_to": "nothing", "spin_in_the_oxide_muB": 1.0}, {"eV_higher": 1.41, "bonded_to": "one Si", "spin_in_the_oxide_muB": 0.1}, {"eV_higher": 1.57, "bonded_to": "one Si"}]}, "electrons": {"HSE06": {"oxide_edges_nearest_the_defect_in_the_clean_stack_eV": {"valence": -4.57, "conduction": 2.91}, "those_edges_as_the_layer_of_defects_shifts_them_eV": {"valence": -4.53, "conduction": 2.94}, "peaks_that_it_adds_in_that_gap": [{"eV": -1.52, "state": "filled", "states_on_the_near_atoms": 0.8, "mostly_on": ["Si81", "O166"]}, {"eV": 1.8, "state": "empty", "states_on_the_near_atoms": 0.7, "mostly_on": ["Si81", "O166"]}], "bader_electrons_gained_by_the_electrode": 0.0, "bader_charges": {"H211": 0.65, "O155": -1.48}, "their_changes_from_the_clean_stack": {"O155": 0.17}, "spin_on_the_near_atoms_muB": 0.79, "shift_of_the_oxide's_bands_eV_by_distance_from_that_interface": {"4 Å": 0.0, "7 Å": 0.05, "11 Å": 0.09, "14 Å": 0.04, "16 Å": 0.03}}, "LAK": {"oxide_edges_nearest_the_defect_in_the_clean_stack_eV": {"valence": -3.81, "conduction": 2.41}, "those_edges_as_the_layer_of_defects_shifts_them_eV": {"valence": -3.8, "conduction": 2.42}, "peaks_that_it_adds_in_that_gap": [{"eV": -1.28, "state": "filled", "states_on_the_near_atoms": 0.8, "mostly_on": ["Si81", "O166"]}, {"eV": 1.65, "state": "empty", "states_on_the_near_atoms": 0.7, "mostly_on": ["Si81", "O166"]}], "bader_electrons_gained_by_the_electrode": -0.03, "bader_charges": {"H211": 0.64, "O155": -1.49}, "their_changes_from_the_clean_stack": {"O155": 0.18}, "spin_on_the_near_atoms_muB": 0.79, "shift_of_the_oxide's_bands_eV_by_distance_from_that_interface": {"4 Å": -0.01, "7 Å": 0.01, "11 Å": 0.05, "14 Å": -0.01, "16 Å": 0.0}}, "r²SCAN": {"oxide_edges_nearest_the_defect_in_the_clean_stack_eV": {"valence": -3.71, "conduction": 2.66}, "those_edges_as_the_layer_of_defects_shifts_them_eV": {"valence": -3.7, "conduction": 2.66}, "peaks_that_it_adds_in_that_gap": [{"eV": -1.12, "state": "filled", "states_on_the_near_atoms": 0.8, "mostly_on": ["Si81", "O166"]}, {"eV": 1.59, "state": "empty", "states_on_the_near_atoms": 0.7, "mostly_on": ["Si81", "O166"]}], "bader_electrons_gained_by_the_electrode": -0.02, "bader_charges": {"H211": 0.64, "O155": -1.48}, "their_changes_from_the_clean_stack": {"O155": 0.18}, "spin_on_the_near_atoms_muB": 0.79, "shift_of_the_oxide's_bands_eV_by_distance_from_that_interface": {"4 Å": -0.01, "7 Å": 0.01, "11 Å": 0.05, "14 Å": -0.01, "16 Å": 0.0}}}, "run_times": ["search of the defect's forms with the learned potential PET-MAD, 2 runs (211 atoms): 352 to 370 s each on 16 vCPUs (AMD EPYC).", "relaxation with r²SCAN, 15 runs (210 to 211 atoms): 91 to 927 s each on 16 vCPUs (AMD EPYC, Intel Xeon).", "single point with r²SCAN, 4 runs (210 to 211 atoms): 262 to 894 s each on 16 vCPUs (AMD EPYC).", "relaxations with a learned potential, and not DFT (211 atoms): 13 s on one shared H100.", "single point with r²SCAN (211 atoms): 427 s on 32 vCPUs (AMD EPYC).", "single point with HSE06, 4 runs (210 to 211 atoms): 159 to 191 s each on one H200.", "relaxation with HSE06 (210 atoms): 43 s on one H100.", "relaxation with HSE06, 3 runs (211 atoms): 62 to 72 s each on one H200.", "single point with LAK, 3 runs (210 to 211 atoms): 1,117 to 1,657 s each on 16 vCPUs (AMD EPYC)."]}